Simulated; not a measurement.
{"formula": "Y5IrPd4", "space_group": "P4/mmm", "property": "plasma frequency and Fermi velocity", "method": {"name": "r²SCAN", "program": "The DFT code and BoltzTraP2 26.3.1", "known_error": "In our tests on 28 metals, its plasma frequencies missed the measured ones by 13% in the median and were mostly too high, most of all in the magnets Fe and FeSn, at 1.7 and 2.6 times the measured."}, "notes": ["BoltzTraP2 interpolated the bands from 630 irreducible k-points. The sums over the Fermi surface are at 300 K, without spin–orbit coupling. The plasma frequency is Drude's, unscreened. All electrons are taken to have one mean free path λ, which isn't calculated. Correlations that make electrons heavier are left out."], "values": {"plasma_frequency_eV": 5.56, "rms_fermi_velocity_1e5_m_per_s": 6.74, "resistivity_times_mean_free_path_1e-16_ohm_m2": 11.1, "lowest_plasma_frequency_eV": 5.2, "highest_plasma_frequency_eV": 5.74, "resistivity_times_mean_free_path_along_best_axis_1e-16_ohm_m2": 10.1, "resistivity_times_mean_free_path_along_worst_axis_1e-16_ohm_m2": 13.9}, "structure": {"cell": {"a": 3.474, "c": 17.5}, "sites": [["Y", "1a", 0, 0, 0], ["Y", "2g", 0, 0, 0.2019], ["Y", "2g", 0, 0, 0.405], ["Ir", "1d", 0.5, 0.5, 0.5], ["Pd", "2h", 0.5, 0.5, 0.1007], ["Pd", "2h", 0.5, 0.5, 0.301]], "relaxed_in": "r²SCAN", "starting_structure": "a calculated one from the Alexandria database"}, "ground_state": {"method": "r²SCAN", "program": "dft", "energy_above_hull_meV_per_atom": 30, "magnetic_order": "none"}, "notes_on_the_results": {"notes": ["The plasma frequency is 5.74 eV in the ab plane and 5.20 along c, with a root mean square of 5.56. On their own k-mesh, these sums have 0.55 states per eV and atom at the Fermi level.", "The resistivity times λ is 10.1 × 10⁻¹⁶ Ω m² in the ab plane and 13.9 along c, with a harmonic mean of 11.1."]}, "run_times": {"this_property": ["r²SCAN single point with band energies (10 atoms, 256 k-points, bands at 56 k-points): 23 s on 4 vCPUs (AMD EPYC).", "r²SCAN single point with band energies, 6 runs (10 atoms, 256 k-points): from 11 s (bands at 120 k-points) to 18 s (bands at 630 k-points) on 16 vCPUs (AMD EPYC), summing to 94 s.", "BoltzTraP2, band interpolation and Boltzmann transport, 4 runs (10 atoms, 8 bands): from 8 s (56 irreducible k-points) to 16 s (630 irreducible k-points) on 4 vCPUs (AMD EPYC), summing to 46 s.", "Together these used 30 vCPU-minutes."]}}